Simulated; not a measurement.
{"formula": "GdTi0.25Ga0.75O3", "space_group": "Pnma", "property": "random alloy", "of": {"alloy": "GdTi1-xGaxO3", "x": 0.75}, "method": {"name": "r²SCAN+U (U = 1.4 eV on Ti) on a special quasirandom cell of 80 atoms, at 0 K and without the entropy of mixing; the gap is HSE06's without spin–orbit coupling, from that cell's highest filled level to its lowest empty one", "program": "The DFT code, and icet 4.0 for the arrangement", "known_error": "In our tests on seven magnetic oxides of Ti or V, HSE06's gap was 0.9 to 2.2 eV wider than the measured one."}, "notes": ["The gap is that of one small arrangement, whose outermost levels may lie on a few atoms, so it can differ in a larger cell.", "In our tests two codes' mixing energies differed by up to 1.3 meV per atom, which here would be 0.03 eV in the interaction parameter.", "r²SCAN+U can choose the wrong magnetic order for an end member, or give one to a crystal that really has none.", "The cell holds only 4 Ti atoms, so it is a rough stand-in for a random alloy.", "The distances are means over each shared site's 6 nearest atoms."], "structure": {"cell": {"a": 5.603, "b": 7.615, "c": 5.341}, "sites": [["Gd", "4c", 0.0648, 0.25, 0.4825], [{"Ti": 0.25, "Ga": 0.75}, "4a", 0, 0, 0], ["O", "4c", 0.4703, 0.25, 0.6009], ["O", "8d", 0.198, 0.5515, 0.6981]], "relaxed_in": "r²SCAN+U", "starting_structure": "one between the relaxed GdTiO3 and GdGaO3, both begun in the structure of GdTiO3, which is a calculated one from the Materials Project"}, "values": {"band_gap_eV": 2.57, "mixing_energy_meV_per_atom": 3.8, "interaction_parameter_eV_per_shared_site": 0.101, "formation_energy_eV_per_atom": -3.154, "net_spin_moment_μB_per_atom": 1.35, "mean_sizes_of_spin_moments_in_atomic_spheres_μB": {"Gd": 6.85, "Ti": 0.65}, "density_g_per_cm3": 7.86, "volume_Å3_per_atom": 11.39, "volume_above_vegards_law_percent": 0.1, "mean_nearest_neighbour_distances_Å": {"Ti–O": 2.04, "Ga–O": 1.99}}, "ground_state": {"method": "r²SCAN+U", "program": "dft", "energy_above_hull_meV_per_atom": 44}, "notes_on_the_results": {"notes": ["Among measured and predicted phases the hull is of Gd3Ga5O12 (Ia-3d), Gd2TiO5 (Pnma), Gd3GaO6 (Cmc2_1) and Ga, and lies 40 meV per atom below the end members in this structure, from which the mixing energy is taken.", "The cell's spins were started in the ferrimagnetic order that was found for GdTiO3, with its ions' orbitals filled as in the end members. Another cell, which was started in GdGaO3's order, gave a mixing energy of 4.7 meV per atom, at x = 0.75. No other start was tried, so a lower state may exist, and a real alloy's spins may be disordered. The mixing energy is taken from each end member's own lowest state, which for GdGaO3 is antiferromagnetic.", "Of its spins, 4 of the 4 on Ti ended against the net moment, and none had turned over.", "The structure is the supercell's average, in GdTiO3's symmetry, and the atoms lie up to 0.07 Å from its sites. A learned potential took the relaxation's first steps, and DFT finished it.", "The formation energy is relative to ferromagnetic hcp Gd, α-Ga, Ti's fitted energy and O₂'s fitted energy."]}, "run_times": {"this_property": ["r²SCAN+U single point, 27 runs (20 atoms, spin-polarised): from 12 s (24 k-points, light settings) to 42 s (180 k-points) on 4 vCPUs, summing to 11 min.", "r²SCAN+U single point, 18 runs (spin-polarised): from 9 s to 32 s (both of those: 20 atoms, 36 k-points, light settings) on 16 vCPUs, summing to 5.0 min.", "r²SCAN+U search for the lowest filling of the orbitals, 2 runs (20 atoms, 18 k-points, spin-polarised, light settings): 18 s to 3.8 min each on 4 vCPUs.", "r²SCAN+U relaxation, 2 runs (20 atoms, spin-polarised): 14 s (36 k-points, 6 steps) and 60 s (90 k-points, 8 steps) on 16 vCPUs.", "r²SCAN+U single point with band energies, 3 runs (20 atoms, 180 k-points, spin-polarised): from 13 s (bands at 10 k-points) to 26 s (bands at 73 k-points) on 16 vCPUs (AMD EPYC), summing to 56 s.", "The learned potential PET-OMat, first guess at the structure, which DFT may not use (20 atoms): 9 s on 4 vCPUs (AMD EPYC).", "r²SCAN single point, 12 runs (20 atoms, spin-polarised): from 17 s (36 k-points) to 29 s (36 k-points, light settings) on 4 vCPUs (Intel Xeon), summing to 4.7 min.", "r²SCAN single point, 12 runs (spin-polarised): from 8 s (40 atoms, 18 k-points, light settings) to 57 s (20 atoms, 200 k-points) on 16 vCPUs (Intel Xeon), summing to 4.2 min.", "r²SCAN relaxation, 3 runs (20 atoms, 36 k-points, spin-polarised): from 8 s (5 steps) to 24 s (6 steps) on 16 vCPUs, summing to 42 s.", "r²SCAN single point with band energies, 2 runs (20 atoms, 200 k-points, spin-polarised): 25 s (bands at 73 k-points) and 38 s (bands at 15 k-points) on 16 vCPUs.", "The learned potential PET-OMat, relaxations of the shaken end members, with the choice of their supercell (80 atoms): 24 s on 4 vCPUs (AMD EPYC).", "icet and the learned potential PET-OMat, search for a special quasirandom structure, and its relaxation to start DFT from (80 atoms): 29 s on 4 vCPUs (AMD EPYC).", "r²SCAN+U relaxation, 2 runs (80 atoms, 3×3×3 k-mesh, spin-polarised): 10 min (6 steps) and 14 min (5 steps) on 16 vCPUs (Intel Xeon).", "r²SCAN+U single point, 2 runs (80 atoms, 48 k-points, spin-polarised): 8.2 to 10 min each on 16 vCPUs.", "r²SCAN+U single point with band energies, 2 runs (80 atoms, 48 k-points, spin-polarised): 7.7 min (bands at 38 k-points) and 8.8 min (bands at 37 k-points) on 16 vCPUs.", "HSE06 single point with band energies (80 atoms, 8 k-points, bands at 3 k-points, spin-polarised): 4.6 min on 32 vCPUs (AMD EPYC).", "Together these used 23 vCPU-hours.", "Its runs, timed or not, include those on its pure end members."]}}